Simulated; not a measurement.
{"subject": "A step of wet etching: the Si–Cl bond of Si(OSiH₃)(OH)₂–Cl, attacked in water by HF₂⁻, with 3 further water molecules", "context": "The cluster is a free molecule that stands for one site of SiO₂ with leftover Cl, with no lattice to hold it. The etchant is met in buffered and dilute HF. Clusters and etchants are crossed systematically, so this needn't be a workable etch, and one step's rate isn't a film's etch rate.", "cluster_smiles": "O[Si:1](O)(O[SiH3])[Cl:2]", "etchant_smiles": "[F-:3].F", "numbered_atoms": "1 is the centre, 2 leaves it, and 3 or an atom like it attacks. Protons on N, O, S and halogens are free to move, so the names are of the starting forms.", "total_charge": -1, "method": {"search": "A learned potential (OrbMol-v2), with a correction for the solvent that we fitted to DFT, searched at random for the complexes, intermediates and saddles, with protons passing directly or by way of the other molecules. It kept only paths on which the named etchant breaks the named bond, though a water may bind the centre too, and which leave the cluster's other bonds whole. So an attack by another of the molecules, on another bond or on a capping group may be faster. Most of that search ran on a quicker network that we taught to copy the potential, which then refined the lowest. All structures are closed shells, so no path by way of radicals, or of the solid's own electrons and holes, was searched.", "structures_and_vibrations": "B3LYP-D4 in PySCF, in a C-PCM continuum of water with SMD's radii (but at least 2 Å for metals), then converged the lowest candidates, followed each saddle downhill to both its ends by relaxations in short steps, and gave the vibrations, by differences of its forces. Its basis is def2-SVP on H to F, and def2-TZVP on heavier atoms without the main groups' f functions, with diffuse functions on N, chalcogens and halogens. Every structure, vibration and energy here is from DFT or beyond. ", "energies": "Final energies are single points by PySCF, in the def2-TZVPD basis with density fitting, in SMD's continuum of water at 25 °C, with SMD18's radii for Br and I and at least 2 Å for each metal. Elements past Kr have def2's scalar-relativistic core potentials, and there is no other relativity, no spin–orbit coupling and no counterpoise correction. The second continuum is C-PCM, with 1.2 times the van der Waals radii (1.32 Å for H, and at least 2.4 Å for metals) and no surface tensions. The values in a vacuum are on the same structures. There most ions with two or more negative charges don't bind their last electrons, which only the basis holds in. CCSD(T) is a composite estimate of its basis limit in a vacuum, with ωB97M-V's solvation energy added: Hartree–Fock in quadruple zeta, MP2's correlation extrapolated from triple and quadruple zeta (both by PySCF), and Psi4's DLPNO-CCSD(T) less its local MP2 in triple zeta, with its normal cut-offs, but for a tight one on pairs and looser ones on triples. The bases are jun-cc-pV(n+d)Z for H, B to F and Al to Cl, cc-pwCVnZ for the d block, and aug-cc-pwCVnZ less its highest diffuse shell for the heavier p block, with core potentials from Cu on. The d block's outer cores and the heavier p block's d shells are correlated, and other cores are frozen. On 14 small reactions of ours, the local approximation was 0.014 eV (0.6% of their mean size) from canonical CCSD(T) on average, and at most 0.04 eV (3%), and bound every complex a little too weakly.", "charges_and_bond_orders": "Charges, Wiberg's bond orders (both in intrinsic atomic orbitals) and frontier levels are ωB97M-V's in SMD. Atoms are numbered by their lines in that point's own structure, and angles are in degrees.", "free_energies": "A free energy adds to each method's energy the zero-point and thermal terms of a rigid rotor and harmonic oscillator, with Grimme's free-rotor entropy for soft modes, at 1 mol/L. Each state is the lowest arrangement that was found for it, with no symmetry number or entropy of conformers, so values are for one bond. Changes of conformer and of hydrogen bonds, the moves of protons away from an intermediate's centre or within the reactants' and products' complexes, and a metal's uptake of water are all taken to be fast.", "barriers_and_rates": "The barrier is the largest rise in free energy along the path, from the separate reactants, their complex, or any intermediate that is reached before that rise's top. B3LYP-D4, with estimated thermal terms, judges which minima off the path are so reached. But where such a minimum seemed deep enough to raise the barrier, and its way in lay within about 30 kJ/mol of that top, ωB97M-V at 25 °C settles it for all methods. Every method's barrier is along the path that is lowest by ωB97M-V, which needn't be its own lowest. Rates are Eyring's, with no tunnelling or recrossing. The continuum is that of pure water at 25 °C at every temperature, which is a rough stand-in for a hot or concentrated bath, and its own entropy is counted in the energy. Bringing molecules together costs a gas's entropy here, so a barrier from the separate reactants probably grows too fast with temperature, by roughly 15 kJ/mol in 100 K, and these rates give no reliable activation energy."}, "known_errors": "These calculations missed their check against measurements, in every method. On 31 measured rates of molecules in water, ωB97M-V's barriers are 13 kJ/mol (17%) off on average, which is over a hundredfold in rate. It orders 49 of 53 clearly different pairs of molecules' rates rightly, but its differences are about as far off as the measured ones are large. Against 19 etch rates of Si, Ge and their compounds, each taken as one site's barrier, it's 27 kJ/mol (30%) off, and orders only 16 of 21 clear pairs rightly, so it doesn't predict selectivities. Its 22 activation energies are 30 kJ/mol (51%) too low on average. No molecule tested an oxidation, fluoride's attack on Si, or any bond of Si or Ge but Si–O, and nothing tested HfO₂, ZrO₂, a low-k film or any III–V compound but AlN. In our own tests, three new searches in place of the one, with an earlier and less thorough way of following them up, moved 102 barriers by 4 kJ/mol (6%) on average, 13 of them by over 10, and by at most 26. Converging and vibrating the structures again in a triple-zeta basis on every atom moved 21 smaller cases' barriers by 1.2 kJ/mol (1.4%) on average, and by at most 4. The forces leave out the grid's response. Adding it, on a finer grid, moved 34 structures' free energies by 0.3 kJ/mol on average (0.4% of a typical barrier), and by at most 3.", "separate_reactants": {"about": "The zero of every level is the cluster alone at 1 mol/L, and the etchant together with its waters at 1 mol/L, each in the continuum. The etchant's waters are arranged as in a further search, for forms with fewer hydrogen bonds, whose softer vibrations lower the free energy. ", "cluster": {"centre": "Si2", "centre's_charge": 1.81, "centre's_neighbours": [{"atoms": "Si2–Cl4", "group": "Cl, which leaves", "length_ang": 2.074, "bond_order": 0.83, "charge": -0.38, "hydrogen_bonds_accepted": 0}, {"atoms": "Si2–O1", "group": "OH", "length_ang": 1.623, "bond_order": 0.77, "charge": -0.91, "hydrogen_bonds_accepted": 0, "angle_from_the_leaving_atom": 110}, {"atoms": "Si2–O3", "group": "OH", "length_ang": 1.625, "bond_order": 0.77, "charge": -0.91, "hydrogen_bonds_accepted": 0, "angle_from_the_leaving_atom": 109}, {"atoms": "Si2–O5", "group": "O(Si)", "length_ang": 1.604, "bond_order": 0.75, "charge": -1.02, "hydrogen_bonds_accepted": 0, "angle_from_the_leaving_atom": 108}], "highest_filled_eV": -11.325, "lowest_empty_eV": 0.578}, "etchant_with_its_waters": {"molecules": "HF₂⁻ + 3 H₂O", "highest_filled_eV": -11.33, "imaginary_modes_counted_as_real_per_cm": ["52i"]}}, "mechanism": "associative: the centre takes a new group, and the bond breaks afterwards", "lowest_path_found": [{"point": "the reactants' complex", "molecules": "Si₂H₅O₃Cl + HF₂⁻ + 3 H₂O", "free_energy_at_25_C_kJ_per_mol": {"ωB97M-V": 13.5, "PBE0-D3(BJ)": 5.8, "r²SCAN-D4": 1.6, "LC-ωPBE-D3(BJ)": 16.9, "CCSD(T)": 19.1, "ωB97M-V in C-PCM": 5.0}, "energy_without_thermal_terms_by_ωB97M-V_kJ_per_mol": -60.8, "centre": "Si2", "centre's_charge": 1.78, "centre's_neighbours": [{"atoms": "Si2–Cl6", "group": "Cl, which leaves", "length_ang": 2.092, "bond_order": 0.79, "charge": -0.41, "hydrogen_bonds_accepted": 0}, {"atoms": "Si2–O1", "group": "OH", "length_ang": 1.614, "bond_order": 0.8, "charge": -0.94, "hydrogen_bonds_accepted": 0, "angle_from_the_leaving_atom": 108}, {"atoms": "Si2–O3", "group": "OH", "length_ang": 1.616, "bond_order": 0.79, "charge": -0.94, "hydrogen_bonds_accepted": 0, "angle_from_the_leaving_atom": 109}, {"atoms": "Si2–O4", "group": "O(Si)", "length_ang": 1.614, "bond_order": 0.73, "charge": -1.02, "hydrogen_bonds_accepted": 0, "angle_from_the_leaving_atom": 107}]}, {"point": "saddle 1", "what": "Between the two ends of its descents, Si2–F7 forms.", "unstable_mode_per_cm": "178i", "that_mode_mostly_changes": ["Si2–F7"], "free_energy_at_25_C_kJ_per_mol": {"ωB97M-V": 35.3, "PBE0-D3(BJ)": 40.6, "r²SCAN-D4": 30.4, "LC-ωPBE-D3(BJ)": 46.6, "CCSD(T)": 44.0, "ωB97M-V in C-PCM": 29.4}, "energy_without_thermal_terms_by_ωB97M-V_kJ_per_mol": -43.1, "centre": "Si2", "centre's_charge": 1.77, "centre's_neighbours": [{"atoms": "Si2–Cl6", "group": "Cl, which leaves", "length_ang": 2.173, "bond_order": 0.69, "charge": -0.47, "hydrogen_bonds_accepted": 0}, {"atoms": "Si2–O1", "group": "OH", "length_ang": 1.623, "bond_order": 0.79, "charge": -0.93, "hydrogen_bonds_accepted": 0, "angle_from_the_leaving_atom": 97}, {"atoms": "Si2–O3", "group": "OH", "length_ang": 1.645, "bond_order": 0.75, "charge": -0.91, "hydrogen_bonds_accepted": 0, "angle_from_the_leaving_atom": 95}, {"atoms": "Si2–O4", "group": "O(Si)", "length_ang": 1.629, "bond_order": 0.7, "charge": -1.02, "hydrogen_bonds_accepted": 0, "angle_from_the_leaving_atom": 99}, {"atoms": "Si2–F7", "group": "F", "length_ang": 2.186, "bond_order": 0.21, "charge": -0.6, "hydrogen_bonds_accepted": 2, "angle_from_the_leaving_atom": 175}]}, {"point": "intermediate 1", "what": "an adduct", "molecules": "Si₂H₅O₃ClF⁻ + HF + 3 H₂O", "free_energy_at_25_C_kJ_per_mol": {"ωB97M-V": 6.6, "PBE0-D3(BJ)": 11.7, "r²SCAN-D4": 0.1, "LC-ωPBE-D3(BJ)": 19.3, "CCSD(T)": 14.3, "ωB97M-V in C-PCM": -2.2}, "energy_without_thermal_terms_by_ωB97M-V_kJ_per_mol": -77.5, "centre": "Si2", "centre's_charge": 1.82, "centre's_neighbours": [{"atoms": "Si2–Cl6", "group": "Cl, which leaves", "length_ang": 2.378, "bond_order": 0.49, "charge": -0.6, "hydrogen_bonds_accepted": 0}, {"atoms": "Si2–O1", "group": "OH", "length_ang": 1.662, "bond_order": 0.71, "charge": -0.89, "hydrogen_bonds_accepted": 1, "angle_from_the_leaving_atom": 87}, {"atoms": "Si2–O3", "group": "OH", "length_ang": 1.66, "bond_order": 0.73, "charge": -0.91, "hydrogen_bonds_accepted": 0, "angle_from_the_leaving_atom": 87}, {"atoms": "Si2–O4", "group": "O(Si)", "length_ang": 1.644, "bond_order": 0.69, "charge": -1.02, "hydrogen_bonds_accepted": 0, "angle_from_the_leaving_atom": 90}, {"atoms": "Si2–F8", "group": "F", "length_ang": 1.725, "bond_order": 0.48, "charge": -0.62, "hydrogen_bonds_accepted": 1, "angle_from_the_leaving_atom": 179}]}, {"point": "saddle 2", "what": "Between the two ends of its descents, Si2–Cl6 breaks.", "unstable_mode_per_cm": "126i", "that_mode_mostly_changes": ["Si2–Cl6"], "free_energy_at_25_C_kJ_per_mol": {"ωB97M-V": 10.5, "PBE0-D3(BJ)": 17.6, "r²SCAN-D4": 5.4, "LC-ωPBE-D3(BJ)": 27.1, "CCSD(T)": 19.5, "ωB97M-V in C-PCM": -3.1}, "energy_without_thermal_terms_by_ωB97M-V_kJ_per_mol": -70.8, "centre": "Si2", "centre's_charge": 1.9, "centre's_neighbours": [{"atoms": "Si2–Cl6", "group": "Cl, which leaves", "length_ang": 2.725, "bond_order": 0.28, "charge": -0.75, "hydrogen_bonds_accepted": 0}, {"atoms": "Si2–O1", "group": "OH", "length_ang": 1.641, "bond_order": 0.74, "charge": -0.9, "hydrogen_bonds_accepted": 1, "angle_from_the_leaving_atom": 82}, {"atoms": "Si2–O3", "group": "OH", "length_ang": 1.642, "bond_order": 0.75, "charge": -0.9, "hydrogen_bonds_accepted": 0, "angle_from_the_leaving_atom": 82}, {"atoms": "Si2–O4", "group": "O(Si)", "length_ang": 1.622, "bond_order": 0.73, "charge": -1.01, "hydrogen_bonds_accepted": 0, "angle_from_the_leaving_atom": 84}, {"atoms": "Si2–F8", "group": "F", "length_ang": 1.675, "bond_order": 0.53, "charge": -0.6, "hydrogen_bonds_accepted": 1, "angle_from_the_leaving_atom": 180}]}, {"point": "the products' complex", "molecules": "Si₂H₅O₃F + Cl⁻ + F⁻ + H₃O⁺ + 2 H₂O", "free_energy_at_25_C_kJ_per_mol": {"ωB97M-V": -43.1, "PBE0-D3(BJ)": -49.5, "r²SCAN-D4": -61.6, "LC-ωPBE-D3(BJ)": -32.9, "CCSD(T)": -36.9, "ωB97M-V in C-PCM": -53.1}, "energy_without_thermal_terms_by_ωB97M-V_kJ_per_mol": -126.6, "centre": "Si2", "centre's_charge": 1.99, "centre's_neighbours": [{"atoms": "Si2–Cl6", "group": "Cl, which leaves", "length_ang": 4.125, "bond_order": 0, "charge": -0.75, "hydrogen_bonds_accepted": 3}, {"atoms": "Si2–O1", "group": "OH", "length_ang": 1.611, "bond_order": 0.81, "charge": -0.92, "hydrogen_bonds_accepted": 0}, {"atoms": "Si2–O3", "group": "OH", "length_ang": 1.62, "bond_order": 0.78, "charge": -0.92, "hydrogen_bonds_accepted": 1}, {"atoms": "Si2–O4", "group": "O(Si)", "length_ang": 1.626, "bond_order": 0.71, "charge": -1.02, "hydrogen_bonds_accepted": 1}, {"atoms": "Si2–F7", "group": "F", "length_ang": 1.61, "bond_order": 0.62, "charge": -0.59, "hydrogen_bonds_accepted": 0}]}], "barrier": {"at_25_C_kJ_per_mol": {"ωB97M-V": 35.3, "PBE0-D3(BJ)": 40.6, "r²SCAN-D4": 30.4, "LC-ωPBE-D3(BJ)": 46.6, "CCSD(T)": 44.0, "ωB97M-V in C-PCM": 29.4}, "range_over_the_methods_kJ_per_mol": 17.2, "that_range_as_percent_of_ωB97M-V's_barrier": 49, "by_ωB97M-V_it_runs": "from the separate reactants to saddle 1", "its_parts_by_ωB97M-V_kJ_per_mol": {"energy_in_a_vacuum": -100.2, "the_continuum": 57.1, "zero_point_energy": 13.7, "thermal_enthalpy": -6.4, "minus_T_times_entropy": 71.1}, "the_same_rise_by_the_structures'_B3LYP-D4_kJ_per_mol": 47.4}, "rates": [{"celsius": 25, "barrier_by_ωB97M-V_kJ_per_mol": 35.3, "log10_of_the_rate_per_second_with_1_mol_per_L_of_etchant": {"ωB97M-V": 6.6, "PBE0-D3(BJ)": 5.7, "r²SCAN-D4": 7.5, "LC-ωPBE-D3(BJ)": 4.6, "CCSD(T)": 5.1, "ωB97M-V in C-PCM": 7.7}, "log10_of_the_dilute_rate_constant_from_the_separate_reactants_by_ωB97M-V_L_per_mol_s": 6.6}, {"celsius": 80, "barrier_by_ωB97M-V_kJ_per_mol": 47.7, "log10_of_the_rate_per_second_with_1_mol_per_L_of_etchant": {"ωB97M-V": 5.8, "PBE0-D3(BJ)": 5.0, "r²SCAN-D4": 6.5, "LC-ωPBE-D3(BJ)": 4.1, "CCSD(T)": 4.5, "ωB97M-V in C-PCM": 6.7}}], "net_reaction": {"about": "That bond's reaction with the neutral reagent, between separate molecules in the continuum with no explicit water, each at 1 mol/L but for water, which is pure. Against eight measured equilibria, ωB97M-V's net reactions are 28 kJ/mol (109%) too favourable for the four in which HF replaces a borate's OH, and 6 (47%) off on average for the rest. Against the NBS tables (Wagman et al., J. Phys. Chem. Ref. Data 11, Suppl. 2, 1982), ωB97M-V in SMD hydrates a lone HF 14 kJ/mol (43%) too weakly, and a water 4 kJ/mol (16%) too strongly, which by itself makes the side with HF too high.", "smiles": "F + O[Si](O)(Cl)O[SiH3] >> Cl + O[Si](O)(F)O[SiH3]", "free_energy_at_25_C_kJ_per_mol": {"ωB97M-V": -44.6, "PBE0-D3(BJ)": -38.0, "r²SCAN-D4": -46.5, "LC-ωPBE-D3(BJ)": -41.2, "CCSD(T)": -45.8, "ωB97M-V in C-PCM": -48.1}, "energy_without_thermal_terms_by_ωB97M-V_kJ_per_mol": -38.5}, "other_saddles_or_held_points": {"about": "These are the structures' own B3LYP-D4 energies, with no thermal terms, above the reactants' complex. None is on the paths above.", "list": [{"between": ["the reactants' complex", "the products' complex"], "is_a_saddle": true, "energy_kJ_per_mol": 50.4, "changing_bonds_ang": ["Si–F 2.40"]}]}, "starts_in_the_search": 9031, "series": ["Si–Cl, with OH or OSiH₃ on the centre, in which what changes is the number of OSiH₃ groups on the centre", "Si(OSiH₃)(OH)₂–Cl with each etchant"], "structures_ang": {"the separate cluster": ["O -0.398 1.892 -1.157", "Si 0.564 0.752 -0.519", "O 1.664 0.321 -1.635", "Cl 1.550 1.488 1.151", "O -0.366 -0.469 -0.054", "Si -1.171 -1.394 1.054", "H -0.012 2.698 -1.533", "H 2.376 -0.298 -1.409", "H -0.539 -1.226 2.383", "H -1.083 -2.805 0.616", "H -2.585 -0.959 1.102"], "the reactants' complex": ["O -0.377 0.268 1.660", "Si -0.476 1.290 0.414", "O -1.559 0.910 -0.724", "O -0.862 2.757 0.964", "Si -0.509 4.084 1.877", "Cl 1.412 1.429 -0.477", "F -1.531 -1.400 -1.843", "F -1.809 -3.092 -0.282", "O 0.272 -2.240 1.316", "O 2.342 -2.301 -0.482", "O 0.980 -1.523 -2.728", "H 1.226 -0.618 -2.973", "H -1.548 0.010 -1.161", "H -1.598 5.067 1.681", "H 0.783 4.661 1.435", "H -0.422 3.699 3.305", "H -1.700 -2.338 -0.995", "H -0.471 -2.635 0.813", "H -0.117 -0.698 1.520", "H 1.897 -1.989 -1.310", "H 1.042 -2.275 0.694", "H 2.988 -1.611 -0.269", "H 0.038 -1.457 -2.433"], "saddle 1": ["O -1.787 0.574 1.202", "Si -1.287 1.472 -0.054", "O -2.299 1.812 -1.306", "O 0.314 1.518 -0.352", "Si 1.720 2.191 0.176", "Cl -1.519 3.414 0.892", "F -1.146 -0.409 -1.159", "F -2.172 -2.491 -0.748", "O -0.908 -1.897 1.733", "O 1.748 -1.572 1.137", "O 1.342 -1.297 -1.553", "H 0.448 -0.889 -1.464", "H -2.376 1.068 -1.924", "H 1.819 2.101 1.652", "H 1.801 3.612 -0.239", "H 2.830 1.435 -0.447", "H -1.760 -1.589 -0.933", "H -1.288 -2.407 0.995", "H -1.455 -0.359 1.332", "H 2.316 -2.338 1.306", "H 0.062 -1.850 1.542", "H 1.700 -1.495 0.150", "H 1.898 -0.604 -1.940"], "intermediate 1": ["O 1.535 0.849 0.356", "Si 1.257 -0.708 0.865", "O 2.215 -1.436 2.008", "O 0.125 -1.590 0.061", "Si -0.108 -2.580 -1.229", "Cl 2.889 -1.373 -0.731", "F 0.057 2.999 1.294", "F 0.098 -0.214 2.044", "O -2.457 0.156 1.060", "O 0.237 1.342 -2.054", "O -1.592 2.328 -0.297", "H 1.041 1.541 0.845", "H 1.843 -1.369 2.901", "H 0.685 -3.827 -1.114", "H 0.192 -1.908 -2.513", "H -1.550 -2.936 -1.211", "H -1.583 -0.089 1.432", "H -1.993 1.517 0.118", "H -2.710 -0.600 0.507", "H 0.852 1.159 -1.307", "H 0.685 2.008 -2.597", "H -1.027 1.991 -1.042", "H -0.693 2.741 0.604"], "saddle 2": ["O 1.519 0.819 0.384", "Si 1.149 -0.677 0.950", "O 2.194 -1.441 1.961", "O 0.148 -1.578 0.048", "Si -0.025 -2.594 -1.237", "Cl 2.999 -1.416 -0.910", "F 0.137 2.972 1.285", "F 0.019 -0.226 2.100", "O -2.567 0.232 1.058", "O 0.188 1.307 -2.044", "O -1.564 2.369 -0.264", "H 1.071 1.570 0.838", "H 1.917 -1.430 2.892", "H 0.799 -3.814 -1.087", "H 0.252 -1.925 -2.525", "H -1.456 -2.994 -1.219", "H -1.735 -0.059 1.478", "H -2.005 1.578 0.150", "H -2.827 -0.507 0.486", "H 0.825 1.115 -1.322", "H 0.634 1.952 -2.613", "H -1.025 2.006 -1.017", "H -0.649 2.740 0.606"], "the products' complex": ["O 1.366 1.249 -1.823", "Si 0.130 1.624 -0.860", "O 0.537 1.675 0.707", "O -1.157 0.655 -1.088", "Si -2.798 0.581 -0.825", "Cl 2.894 -1.376 -1.475", "F -0.302 3.102 -1.328", "F -1.078 0.387 2.215", "O 2.505 -0.305 1.483", "O 0.197 -1.558 1.840", "O -0.065 -2.160 -0.723", "H 1.872 0.399 -1.714", "H -0.112 1.261 1.354", "H -3.483 0.721 -2.130", "H -3.209 1.675 0.083", "H -3.101 -0.739 -0.233", "H -0.467 -0.641 2.038", "H 2.755 -0.658 0.598", "H 2.038 0.531 1.276", "H 1.129 -1.175 1.801", "H 0.027 -1.849 0.889", "H 0.865 -2.017 -1.019", "H -0.542 -1.384 -1.067"]}, "run_times": ["search by a learned potential (OrbMol-v2) plus a model of solvation, 5 runs (11 to 23 atoms): 97 to 1,304 s each on 16 vCPUs (AMD EPYC).", "convergence of saddles, with the descents to their ends, by B3LYP-D4 in C-PCM water, in PySCF, 3 runs (23 atoms): 406 to 911 s each on 8 vCPUs (AMD EPYC).", "relaxation of the lowest candidates by B3LYP-D4 in C-PCM water, in PySCF, 5 runs (23 atoms): 58 to 473 s each on 8 vCPUs (AMD EPYC).", "vibrations by B3LYP-D4 in C-PCM water, in PySCF, 5 runs (23 atoms): 508 to 707 s each on 16 vCPUs (AMD EPYC, Intel Xeon).", "def2-TZVPD single points in PySCF, in four functionals in SMD water, and in ωB97M-V also in C-PCM and a vacuum, 14 runs (2 to 23 atoms): 9 to 910 s each on 4 vCPUs (AMD EPYC, Intel Xeon).", "relaxation of the lowest candidates by B3LYP-D4 in C-PCM water, in PySCF, 8 runs (2 to 12 atoms): 12 to 278 s each on 4 vCPUs (AMD EPYC, Intel Xeon).", "vibrations by B3LYP-D4 in C-PCM water, in PySCF, 7 runs (2 to 12 atoms): 7 to 267 s each on 4 vCPUs (AMD EPYC, Intel Xeon).", "search by a learned potential (OrbMol-v2) plus a model of solvation, 2 runs (2 atoms): 9 to 11 s each on 4 vCPUs (AMD EPYC)."]}